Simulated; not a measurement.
{"formula": "YScI4", "space_group": "P2/m", "property": "relaxed structure and formation energy", "method": {"name": "r²SCAN+rVV10", "program": "our DFT code", "known_error": "On layered crystals in our tests, it missed measured formation enthalpies by 0.08 eV per atom and volumes by 1.9% on average. Its competing phases and elements may have used any of our builds. Put on one zero, their energies agreed within 0.13 meV per atom in nine of ten, but about one magnetic run in fifty ended in another state."}, "notes": ["A learned potential took the relaxation's first steps, and DFT finished it. No distortion of lower symmetry was looked for, except any that an order of spins or orbitals brings, so the crystal may be unstable against one.", "The values with spin–orbit coupling rest on a further run, with no atom moved and the spins started along c. All the others leave it out. In our tests on six compounds, our DFT code and VASP differed by 0.01 eV per atom on average in the coupling's effect on the formation energy.", "The hull is built from a list of measured and predicted phases of these elements, in the same method. Most of those were relaxed by a learned potential and then loosely by DFT, which in a few left the potential's cell as it was.", "In our tests the cohesive energies of 22 transition metals missed by 0.4 eV per atom on average, and a compound carries its elements' errors in proportion.", "The states at the Fermi level are averaged over about 0.1 eV.", "A label such as I1 counts that element's sites, in the structure's order.", "Our list of phases has no other structure of this formula, so none was compared.", "Without a U, r²SCAN+rVV10 can turn an insulating oxide or halide with moments into a metal.", "r²SCAN+rVV10 can give a metal moments that are too large, or that the real one lacks, and can choose the wrong order."], "structure": {"cell": {"a": 7.091, "b": 4.108, "c": 7.165, "beta": 89.8}, "sites": [["Y", "1a", 0, 0, 0], ["Sc", "1e", 0.5, 0.5, 0], ["I", "2m", 0.3419, 0, 0.2552], ["I", "2n", 0.1748, 0.5, 0.7351]], "relaxed_in": "r²SCAN+rVV10", "before_relaxation": {"source": "a calculated one from the Alexandria database", "space_group": "P2/m", "cell": {"a": 7.129, "b": 4.098, "c": 7.886, "beta": 90.43}, "sites": [["Y", "1a", 0, 0, 0], ["Sc", "1e", 0.5, 0.5, 0], ["I", "2m", 0.3442, 0, 0.2336], ["I", "2n", 0.1751, 0.5, 0.7572]]}}, "values": {"formation_energy_eV_per_atom": -1.353, "energy_above_hull_meV_per_atom": 57, "cohesive_energy_eV_per_atom": 3.75, "band_gap_eV": 0.0, "states_at_fermi_level_per_eV_per_atom": 0.53, "unenhanced_sommerfeld_coefficient_mJ_per_K2_per_mol_of_atoms": 1.24, "density_g_per_cm3": 5.1, "volume_Å3_per_atom": 34.79, "magnetic_order": "antiferromagnetic", "kind_of_order_is_decided_in_this_method": true, "net_moment_μB_per_formula_unit": 0.0, "formation_energy_with_spin_orbit_eV_per_atom": -1.334, "band_gap_with_spin_orbit_eV": 0.0, "states_at_fermi_level_with_spin_orbit_per_eV_per_atom": 0.52, "dimensions_of_bonding": 2, "is_polar": false, "nearest_neighbours_Å": {"Sc–I": 2.97, "Y–I": 3.04}, "neighbours": {"Y": "6 I (2 at 3.04 and 4 at 3.06 Å) [YI₆ octahedron, angles 84 to 96°]", "Sc": "6 I (4 at 2.97 and 2 at 2.99 Å) [ScI₆ octahedron, angles 84 to 96°]", "I1": "2 Sc at 2.97 Å and 1 Y at 3.04 Å", "I2": "1 Sc at 2.99 Å and 2 Y at 3.06 Å"}, "lowest_mixture_of_other_formulas": [{"formula": "YI3", "space_group": "R-3", "share_of_atoms": 0.667, "formation_energy_eV_per_atom": -1.624, "structure_is_from": "the Materials Project"}, {"formula": "Sc12I25", "space_group": "P-1", "share_of_atoms": 0.247, "formation_energy_eV_per_atom": -1.326, "structure_is_from": "the Materials Project"}, {"formula": "Sc", "share_of_atoms": 0.087}], "energy_above_that_mixture_meV_per_atom": 57}, "notes_on_the_results": {"notes": ["Through its 6 I, Y shares edges with 2 Y and 4 Sc. Through its 6 I, Sc shares edges with 4 Y and 2 Sc.", "The strongest bonds, judged by their lengths, form layers, and the shortest contact between those is I–I at 4.17 Å.", "The formation energy is relative to hcp Y (ferromagnetic in r²SCAN+rVV10, unlike the real metal; the moments lower that metal by about 40 meV per Y atom), hcp Sc (ferromagnetic in r²SCAN+rVV10, unlike the real metal; the moments lower that metal by about 40 meV per Sc atom) and solid I₂."]}, "run_times": {"relaxation_and_ground_state": ["The learned potential PET-MAD, first guess at the structure, which DFT may not use (6 atoms): 11 s on 4 vCPUs (AMD EPYC).", "Our DFT code, r²SCAN+rVV10 single point, 9 runs (6 atoms): from 12 s (80 k-points, light settings) to 71 s (90 k-points, spin-polarised, light settings) on 4 vCPUs (Intel Xeon), summing to 5.3 min.", "Our DFT code, r²SCAN+rVV10 single point, 10 runs (12 atoms, spin-polarised, light settings): from 11 s (48 k-points) to 32 s (45 k-points) on 16 vCPUs (Intel Xeon), summing to 3.4 min.", "Our DFT code, r²SCAN+rVV10 relaxation, 4 runs (spin-polarised): from 24 s (6 atoms, 192 k-points, 6 steps) to 2.1 min (12 atoms, 6×6×6 k-mesh, 4 steps) on 16 vCPUs (Intel Xeon), summing to 4.3 min.", "Our DFT code, r²SCAN+rVV10 relaxation, 2 runs (12 atoms, spin-polarised): 8.5 min (6×6×6 k-mesh, 3 steps) and 8.8 min (96 k-points, 6 steps) on 32 vCPUs (Intel Xeon).", "Our DFT code, r²SCAN+rVV10 single point (12 atoms, 6×6×6 k-mesh, spin-polarised): 12 min on 16 vCPUs (Intel Xeon).", "Our DFT code, r²SCAN+rVV10 single point with band energies (12 atoms, 6×6×6 k-mesh, bands at 171 k-points, spin-polarised): 1.9 min on 16 vCPUs (Intel Xeon).", "Our DFT code, r²SCAN+rVV10 single point with density of states (12 atoms, 45 k-points, 360-point k-mesh for the density of states, spin-polarised): 32 s on 16 vCPUs (Intel Xeon).", "Our DFT code, r²SCAN+rVV10+SOC single point with density of states (12 atoms, 45 k-points, 360-point k-mesh for the density of states): 2.4 min on 16 vCPUs (Intel Xeon).", "Together these used 16 vCPU-hours."]}}